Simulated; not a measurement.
{"formula": "Sr3PbNiO6", "space_group": "R-3c", "property": "infrared spectrum", "method": {"name": "r²SCAN+U (U = 2.4 eV on Ni), from the harmonic vibrations at Γ and the Born charges, with those charges from Berry phases, and with the electronic permittivity in HSE06", "program": "dft", "known_error": "In our tests of r²SCAN on 200 measured infrared and Raman lines of 41 crystals, half of the frequencies were within 1.6% and nine in ten within 7%, soft ones worst, but no intensity was compared with a measurement; none of those tests was on a magnet."}, "notes": ["In our tests HSE06's electronic permittivity was 5% below the measured one in MnO, and 7 to 25% below PBEsol+U's in four oxides.", "By symmetry, the optical modes are 4A1g + 10Eg, seen in Raman spectra alone; 6A2u + 11Eu, seen in infrared spectra alone; and 5A1u + 6A2g, seen in neither.", "Only a few kinds of bond are examined in naming a mode's motion, so it may also stretch others.", "The magnetic order has less symmetry than the atoms, and the modes are averaged over its domains, so any splitting that it causes is left out.", "The lines are at their harmonic, transverse frequencies. Stability away from Γ wasn't calculated. Intensities are areas, averaged over directions and for a mole of the formula as it's written. A relative one has the largest as 100, and is null where symmetry forbids the line. Brackets give the direction of the field that is absorbed. Only the main shares of the kinetic energy are given.", "The values leave out spin–orbit coupling.", "The remaining notes are on the crystal's structure and ground state.", "In our tests on oxides of divalent Mn or Ni, the gap in r²SCAN with a U was mostly too narrow, by up to 1.8 eV.", "r²SCAN+U can choose the wrong magnetic order, or give one to a crystal that really has none."], "caution": "Some of these results are doubtful; see the notes after them.", "structure": {"cell": {"a": 9.711, "c": 11.369}, "sites": [["Sr", "18e", 0.3723, 0, 0.25], ["Pb", "6a", 0, 0, 0.25], ["Ni", "6b", 0, 0, 0], ["O", "36f", 0.0202, 0.1766, 0.3836]], "relaxed_in": "r²SCAN+U (U = 2.4 eV on Ni)", "starting_structure": "a calculated one from the Materials Project"}, "values": {"infrared_active_lines": 17, "strongest_line_cm-1": 338, "its_intensity_km_per_mol": 1500, "total_intensity_km_per_mol": 6363, "highest_polar_longitudinal_frequency_cm-1": 535, "lines": [{"frequency_cm-1": 84, "symmetry": "Eg", "relative_intensity": null, "raman_active": true, "kinetic_energy": "Pb 74%, Sr 19%"}, {"frequency_cm-1": 106, "symmetry": "A2u (∥ c)", "relative_intensity": 2, "raman_active": false, "kinetic_energy": "Sr 71%, Pb 25%"}, {"frequency_cm-1": 106, "symmetry": "A2g", "relative_intensity": null, "raman_active": false, "kinetic_energy": "Sr 77%, Pb 21%"}, {"frequency_cm-1": 111, "symmetry": "Eg", "relative_intensity": null, "raman_active": true, "kinetic_energy": "Sr 93%"}, {"frequency_cm-1": 119, "symmetry": "Eu (⊥ c)", "relative_intensity": 0, "raman_active": false, "kinetic_energy": "Sr 85%"}, {"frequency_cm-1": 127, "symmetry": "A1g", "relative_intensity": null, "raman_active": true, "kinetic_energy": "Sr 99%"}, {"frequency_cm-1": 130, "symmetry": "A2u (∥ c)", "relative_intensity": 3, "raman_active": false, "kinetic_energy": "Sr 82%"}, {"frequency_cm-1": 135, "symmetry": "Eu (⊥ c)", "relative_intensity": 2, "raman_active": false, "kinetic_energy": "Sr 57%, Pb 23%, Ni 18%"}, {"frequency_cm-1": 142, "symmetry": "A2g", "relative_intensity": null, "raman_active": false, "kinetic_energy": "Sr 64%, Pb 34%"}, {"frequency_cm-1": 148, "symmetry": "Eg", "relative_intensity": null, "raman_active": true, "kinetic_energy": "Sr 91%"}, {"frequency_cm-1": 152, "symmetry": "Eu (⊥ c)", "relative_intensity": 0, "raman_active": false, "kinetic_energy": "Sr 43%, Pb 24%, Ni 23%"}, {"frequency_cm-1": 173, "symmetry": "A2g", "relative_intensity": null, "raman_active": false, "kinetic_energy": "Sr 49%, Pb 37%"}, {"frequency_cm-1": 177, "symmetry": "A1u", "relative_intensity": null, "raman_active": false, "kinetic_energy": "Sr 95%"}, {"frequency_cm-1": 182, "symmetry": "Eu (⊥ c)", "relative_intensity": 13, "raman_active": false, "kinetic_energy": "Ni 47%, Sr 34%, O 17%"}, {"frequency_cm-1": 190, "symmetry": "Eu (⊥ c)", "relative_intensity": 59, "raman_active": false, "kinetic_energy": "Ni 44%, Sr 33%, O 22%"}, {"frequency_cm-1": 190, "symmetry": "Eg", "relative_intensity": null, "raman_active": true, "kinetic_energy": "Sr 90%"}, {"frequency_cm-1": 209, "symmetry": "A2u (∥ c)", "relative_intensity": 0, "raman_active": false, "kinetic_energy": "O 99%"}, {"frequency_cm-1": 223, "symmetry": "A1g", "relative_intensity": null, "raman_active": true, "kinetic_energy": "O 99%"}, {"frequency_cm-1": 228, "symmetry": "A2g", "relative_intensity": null, "raman_active": false, "kinetic_energy": "O 91%"}, {"frequency_cm-1": 239, "symmetry": "A1u", "relative_intensity": null, "raman_active": false, "kinetic_energy": "O 99%"}, {"frequency_cm-1": 265, "symmetry": "A1u", "relative_intensity": null, "raman_active": false, "kinetic_energy": "Ni 78%, O 18%"}, {"frequency_cm-1": 276, "symmetry": "A2u (∥ c)", "relative_intensity": 53, "raman_active": false, "kinetic_energy": "O 37%, Pb 31%, Ni 29%"}, {"frequency_cm-1": 280, "symmetry": "Eg", "relative_intensity": null, "raman_active": true, "kinetic_energy": "O 96%"}, {"frequency_cm-1": 297, "symmetry": "Eg", "relative_intensity": null, "raman_active": true, "kinetic_energy": "O 90%"}, {"frequency_cm-1": 298, "symmetry": "Eu (⊥ c)", "relative_intensity": 0, "raman_active": false, "kinetic_energy": "O 83%, Ni 16%"}, {"frequency_cm-1": 310, "symmetry": "Eu (⊥ c)", "relative_intensity": 82, "raman_active": false, "kinetic_energy": "O 72%, Ni 25%"}, {"frequency_cm-1": 326, "symmetry": "Eg", "relative_intensity": null, "raman_active": true, "kinetic_energy": "O 97%"}, {"frequency_cm-1": 338, "symmetry": "A2u (∥ c)", "relative_intensity": 100, "raman_active": false, "kinetic_energy": "Ni 52%, O 47%", "motion": "stretches Ni–O"}, {"frequency_cm-1": 358, "symmetry": "Eu (⊥ c)", "relative_intensity": 14, "raman_active": false, "kinetic_energy": "O 95%"}, {"frequency_cm-1": 381, "symmetry": "Eu (⊥ c)", "relative_intensity": 66, "raman_active": false, "kinetic_energy": "O 90%", "motion": "stretches Pb–O and Ni–O"}, {"frequency_cm-1": 387, "symmetry": "Eg", "relative_intensity": null, "raman_active": true, "kinetic_energy": "O 99%"}, {"frequency_cm-1": 399, "symmetry": "Eg", "relative_intensity": null, "raman_active": true, "kinetic_energy": "O 100%", "motion": "stretches Ni–O"}, {"frequency_cm-1": 406, "symmetry": "A1u", "relative_intensity": null, "raman_active": false, "kinetic_energy": "O 82%, Ni 18%", "motion": "stretches Ni–O"}, {"frequency_cm-1": 408, "symmetry": "A2g", "relative_intensity": null, "raman_active": false, "kinetic_energy": "O 91%", "motion": "stretches Pb–O"}, {"frequency_cm-1": 409, "symmetry": "Eu (⊥ c)", "relative_intensity": 6, "raman_active": false, "kinetic_energy": "O 97%", "motion": "stretches Pb–O"}, {"frequency_cm-1": 443, "symmetry": "Eg", "relative_intensity": null, "raman_active": true, "kinetic_energy": "O 97%"}, {"frequency_cm-1": 449, "symmetry": "A1g", "relative_intensity": null, "raman_active": true, "kinetic_energy": "O 100%"}, {"frequency_cm-1": 453, "symmetry": "A2u (∥ c)", "relative_intensity": 3, "raman_active": false, "kinetic_energy": "O 98%", "motion": "stretches Pb–O and Ni–O"}, {"frequency_cm-1": 464, "symmetry": "Eu (⊥ c)", "relative_intensity": 20, "raman_active": false, "kinetic_energy": "O 94%"}, {"frequency_cm-1": 496, "symmetry": "A2g", "relative_intensity": null, "raman_active": false, "kinetic_energy": "O 100%", "motion": "stretches Ni–O"}, {"frequency_cm-1": 519, "symmetry": "A1u", "relative_intensity": null, "raman_active": false, "kinetic_energy": "O 99%", "motion": "stretches Pb–O"}, {"frequency_cm-1": 536, "symmetry": "A1g", "relative_intensity": null, "raman_active": true, "kinetic_energy": "O 100%", "motion": "stretches Ni–O and Pb–O"}]}, "ground_state": {"method": "r²SCAN+U", "program": "dft", "energy_above_hull_meV_per_atom": 0, "magnetic_order": "antiferromagnetic"}, "notes_on_the_results": {"notes": ["The second strongest line, at 310 cm⁻¹, is 82% as strong as the strongest, so a small error could make them change places.", "The Born charges, as means over directions and each element's atoms, are 2.58 for Sr, 3.72 for Pb, 1.60 for Ni and −2.18 for O. A line's dipole needn't follow from the mean Born charges, since their principal values run from 3.21 to 4.75 for Pb, from 1.23 to 2.34 for Ni and from −2.58 to −1.72 for O."]}, "run_times": {"this_property": ["r²SCAN+U finite-difference Γ-point phonons with their ground state (44 atoms, 40 k-points, spin-polarised): 27 min on 16 vCPUs (AMD EPYC).", "r²SCAN+U single point with Berry-phase polarisation, 34 runs (44 atoms, 96 k-points, spin-polarised): 54 s to 4.7 min each on 16 vCPUs (AMD EPYC), summing to 2.2 h.", "HSE06 single point (44 atoms, 16 k-points, spin-polarised): 85 s on 16 vCPUs (AMD EPYC).", "HSE06 DFPT permittivity and Born charges with their ground state (44 atoms, 16 k-points, further k-points of its own for the field's response, spin-polarised): 24 min on 32 vCPUs (AMD EPYC).", "Together these used 55 vCPU-hours."]}}